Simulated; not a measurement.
{"material": "Ru(0001) on B-ended ScB₂(0001) (aluminium diboride structure)", "family": "metal films on borides", "design": {"metal": "Ru(0001)", "substrate": "ScB2(0001):B"}, "interface": "Ru(0001) on B-ended ScB₂(0001) (aluminium diboride structure)", "metal_structure": "hcp", "model": "A clean film on a clean face, at 0 K. It is strained to a common cell with at least six of its atoms to a layer, and never to a smaller one or a multiple of that, even where the two lattices match, so it usually meets the face at many different sites. The work of adhesion is the work to part them, or twice the metal's surface energy if that is less. The contact angle follows from it by the Young–Dupré equation.", "method": "r²SCAN+rVV10 with PAW at 450 eV, in the DFT code. The learned potential PET-MAD searched for the face's reconstruction and the film's placing, and DFT relaxed the lowest that it found, with the ceramic's lower half held and the film's outer layers rigid. There is no dipole correction. Each material's crystal and surface energy, and an insulator's band edges, were calculated once beforehand, and aren't among this design's timed runs.", "check_against_measurements": {"summary": "The work of adhesion was compared with published wetting, mostly read at second hand (Samsonov 1973, Passerone 2006 and 2007, and others). Nearly all is of liquid drops, whose works were divided by 0.78, the median ratio of the liquids' measured tensions to the calculated surface energies. On 18 pairs, changes were 1.21 J/m² off, against 1.36 for predicting none. All 18 were calculated to wet fully, though 13 were measured at over 90°, perhaps on oxidised faces. Each value is then twice the metal's surface energy, whatever the substrate. With one disputed pair, Cu on TiB₂, the method is no better than predicting no change. The height is unchecked. Those pairs are all on TiB₂, ZrB₂ and HfB₂, so the other borides are unchecked, as are films of Sb, Bi and compounds.", "properties": {"work of adhesion": {"bar": "missed, with an error in a change of 1.21 J/m² where at most 0.45 was allowed, and 55% of signs right where 80% were needed", "least_change_taken_as_resolved": "1.3 J/m²"}}}, "known_limit": "The work to part is the strained film's, while the metal's surface energy is the unstrained one. The contact angle, the cap on the work of adhesion and any interface energy therefore mix the two, and may be biased where the strain changes the film's area by over 5%, as it does in this cell. The size of that bias wasn't calculated.", "warnings": ["This face's ending names its highest atoms, or an ionic crystal's highest cation, which needn't make up its whole outer plane."], "work_of_adhesion_J_per_m2": 5.9, "work_to_part_J_per_m2": 5.9, "work_to_part_before_sides_relax_J_per_m2": 6.57, "work_to_part_by_PET_MAD_J_per_m2": 5.13, "given_back_as_sides_relax_J_per_m2": {"film": 0.32, "ceramic": 0.35}, "contact_angle_degrees": 35, "metal_surface_energy_J_per_m2": 3.24, "ceramic_surface_energy_mean_of_both_faces_J_per_m2": 3.67, "first_layer_above_highest_ceramic_atom_angstrom": 1.74, "first_layer_to_nearest_ceramic_atom": {"Ru–B": {"least_angstrom": 2.05, "mean_angstrom": 2.16, "film_atoms": 9, "film_atoms_near_the_least": 9, "near_means_within_angstrom": 0.35}, "Ru–Sc": {"least_angstrom": 3.2, "mean_angstrom": 3.72, "film_atoms": 9, "film_atoms_near_the_least": 1, "near_means_within_angstrom": 0.35}}, "in_the_top_angstrom_of_a_cell_of_the_bare_face": "2 B", "area_angstrom2": 59.7, "film_principal_strains": [0.0271, 0.0271], "angle_as_laid_between_film_shortest_in_plane_bond_and_face_shortest_repeat_degrees": 19.1, "k_mesh": [4, 4, 1], "crystals": ["ScB₂ is indexed in P6/mmm, with a = 3.139 Å, c = 3.518 Å, as DFT relaxed it. It started from the Crystallography Open Database's entry 1510831, which PET-MAD relaxed first."], "structure_relaxed_by_PET_MAD": {"cell_angstrom": [[-7.849, 2.719, 0.0], [-6.279, -5.438, 0.0], [0.0, 0.0, 28.024]], "elements": ["B", "B", "B", "B", "B", "B", "B", "B", "B", "B", "B", "B", "B", "B", "Sc", "Sc", "Sc", "Sc", "Sc", "Sc", "Sc", "B", "B", "B", "B", "B", "B", "B", "B", "B", "B", "B", "B", "B", "B", "Sc", "Sc", "Sc", "Sc", "Sc", "Sc", "Sc", "B", "B", "B", "B", "B", "B", "B", "B", "B", "B", "B", "B", "B", "B", "Sc", "Sc", "Sc", "Sc", "Sc", "Sc", "Sc", "Ru", "Ru", "Ru", "Ru", "Ru", "Ru", "Ru", "Ru", "Ru", "Ru", "Ru", "Ru", "Ru", "Ru", "Ru", "Ru", "Ru", "Ru", "Ru", "Ru", "Ru", "Ru", "Ru", "Ru", "Ru", "Ru", "Ru", "Ru", "Ru", "Ru", "Ru", "Ru", "Ru", "Ru", "Ru", "Ru"], "positions_angstrom": [[-4.792, 0.91, 14.35], [-9.38, -1.887, 14.352], [-7.842, -4.618, 14.356], [-6.278, -1.813, 14.068], [-12.512, -1.746, 14.349], [-3.069, -1.766, 14.354], [-7.926, 0.941, 14.357], [-9.459, -3.694, 14.324], [-7.743, -0.9, 14.406], [-6.338, -3.539, 14.406], [-4.755, -0.998, 14.408], [-10.91, -0.908, 14.324], [-1.569, -0.907, 14.061], [-6.316, 1.88, 14.323], [-10.986, -2.717, 12.599], [-9.386, -0.029, 12.538], [-7.859, -2.752, 12.543], [-6.304, 0.028, 12.541], [-4.673, -2.709, 12.542], [-3.18, -0.011, 12.54], [-6.267, -5.394, 12.539], [-4.712, 0.908, 10.77], [-9.418, -1.821, 10.77], [-7.85, -4.538, 10.77], [-6.277, -1.815, 10.756], [-12.55, -1.813, 10.77], [-3.132, -1.815, 10.77], [-7.85, 0.909, 10.77], [-9.422, -3.629, 10.77], [-7.844, -0.912, 10.772], [-6.276, -3.621, 10.772], [-4.714, -0.91, 10.772], [-10.983, -0.911, 10.77], [-1.569, -0.908, 10.76], [-6.277, 1.816, 10.771], [-10.988, -2.719, 9.002], [-9.418, -0.0, 9.002], [-7.849, -2.719, 9.002], [-6.279, -0.0, 9.002], [-4.709, -2.719, 9.002], [-3.139, -0.0, 9.002], [0.0, 0.0, 9.002], [-4.709, 0.907, 7.219], [-9.418, -1.812, 7.219], [-7.848, -4.531, 7.219], [-6.278, -1.812, 7.219], [-12.557, -1.812, 7.219], [-3.139, -1.812, 7.219], [-7.848, 0.907, 7.219], [-9.419, -3.625, 7.218], [-7.849, -0.907, 7.218], [-6.279, -3.625, 7.218], [-4.71, -0.907, 7.218], [-10.989, -0.907, 7.218], [-1.57, -0.907, 7.218], [-6.28, 1.812, 7.218], [-10.988, -2.719, 5.5], [-9.418, -0.0, 5.5], [-7.849, -2.719, 5.5], [-6.279, -0.0, 5.5], [-4.709, -2.719, 5.5], [-3.139, -0.0, 5.5], [-7.849, 2.718, 5.5], [-20.402, -4.528, 16.147], [-18.257, -2.702, 16.214], [-22.448, -6.311, 16.194], [-17.832, -5.407, 16.2], [-15.693, -3.621, 16.143], [-19.893, -7.3, 16.215], [-23.058, -3.584, 16.214], [-20.924, -1.865, 16.198], [-25.115, -5.433, 15.78], [-20.892, -6.029, 18.295], [-18.859, -4.205, 18.295], [-16.701, -2.381, 18.281], [-18.303, -6.987, 18.276], [-16.265, -5.116, 18.282], [-14.115, -3.37, 18.282], [-23.58, -5.12, 18.276], [-21.457, -3.357, 18.294], [-19.324, -1.482, 18.276], [-20.401, -4.529, 20.396], [-18.308, -2.717, 20.396], [-22.494, -6.342, 20.396], [-17.785, -5.436, 20.396], [-15.692, -3.623, 20.396], [-19.878, -7.248, 20.396], [-23.017, -3.623, 20.396], [-20.924, -1.81, 20.396], [-25.11, -5.436, 20.396], [-20.924, -6.04, 22.524], [-18.831, -4.227, 22.524], [-16.738, -2.415, 22.524], [-18.308, -6.946, 22.524], [-16.215, -5.133, 22.524], [-14.122, -3.321, 22.524], [-23.54, -5.133, 22.524], [-21.447, -3.321, 22.524], [-19.354, -1.508, 22.524]]}, "structure_relaxed_by_DFT": {"cell_angstrom": [[-7.849, 2.719, 0.0], [-6.279, -5.438, 0.0], [0.0, 0.0, 28.024]], "elements": ["B", "B", "B", "B", "B", "B", "B", "B", "B", "B", "B", "B", "B", "B", "Sc", "Sc", "Sc", "Sc", "Sc", "Sc", "Sc", "B", "B", "B", "B", "B", "B", "B", "B", "B", "B", "B", "B", "B", "B", "Sc", "Sc", "Sc", "Sc", "Sc", "Sc", "Sc", "B", "B", "B", "B", "B", "B", "B", "B", "B", "B", "B", "B", "B", "B", "Sc", "Sc", "Sc", "Sc", "Sc", "Sc", "Sc", "Ru", "Ru", "Ru", "Ru", "Ru", "Ru", "Ru", "Ru", "Ru", "Ru", "Ru", "Ru", "Ru", "Ru", "Ru", "Ru", "Ru", "Ru", "Ru", "Ru", "Ru", "Ru", "Ru", "Ru", "Ru", "Ru", "Ru", "Ru", "Ru", "Ru", "Ru", "Ru", "Ru", "Ru", "Ru", "Ru"], "positions_angstrom": [[-4.794, 0.927, 14.274], [-9.391, -1.896, 14.275], [-7.847, -4.598, 14.264], [-6.278, -1.812, 14.033], [-12.498, -1.75, 14.272], [-3.082, -1.779, 14.261], [-7.906, 0.938, 14.263], [-9.464, -3.693, 14.25], [-7.752, -0.884, 14.324], [-6.346, -3.552, 14.327], [-4.737, -1.001, 14.326], [-10.907, -0.912, 14.249], [-1.569, -0.906, 14.025], [-6.314, 1.885, 14.249], [-10.988, -2.719, 12.554], [-9.395, -0.025, 12.525], [-7.859, -2.747, 12.522], [-6.298, 0.024, 12.521], [-4.68, -2.714, 12.522], [-3.172, -0.007, 12.525], [-6.268, -5.405, 12.525], [-4.71, 0.91, 10.754], [-9.42, -1.816, 10.755], [-7.85, -4.534, 10.754], [-6.279, -1.813, 10.76], [-12.554, -1.813, 10.755], [-3.137, -1.812, 10.754], [-7.85, 0.908, 10.754], [-9.421, -3.624, 10.755], [-7.847, -0.91, 10.754], [-6.276, -3.622, 10.754], [-4.712, -0.905, 10.754], [-10.987, -0.909, 10.755], [-1.57, -0.906, 10.759], [-6.276, 1.815, 10.754], [-10.988, -2.719, 9.002], [-9.418, 0.0, 9.002], [-7.849, -2.719, 9.002], [-6.279, 0.0, 9.002], [-4.709, -2.719, 9.002], [-3.139, 0.0, 9.002], [0.0, 0.0, 9.002], [-4.709, 0.907, 7.219], [-9.418, -1.812, 7.219], [-7.848, -4.531, 7.219], [-6.278, -1.812, 7.219], [-12.557, -1.812, 7.219], [-3.139, -1.812, 7.219], [-7.848, 0.907, 7.219], [-9.419, -3.625, 7.218], [-7.849, -0.907, 7.218], [-6.279, -3.625, 7.218], [-4.71, -0.907, 7.218], [-10.989, -0.907, 7.218], [-1.57, -0.907, 7.218], [-6.28, 1.812, 7.218], [-10.988, -2.719, 5.5], [-9.418, -0.0, 5.5], [-7.849, -2.719, 5.5], [-6.279, -0.0, 5.5], [-4.709, -2.719, 5.5], [-3.139, -0.0, 5.5], [-7.849, 2.718, 5.5], [-20.404, -4.526, 16.085], [-18.239, -2.684, 16.123], [-22.439, -6.289, 16.11], [-17.857, -5.407, 16.114], [-15.693, -3.623, 16.089], [-19.89, -7.327, 16.124], [-23.086, -3.575, 16.124], [-20.917, -1.882, 16.115], [-25.116, -5.433, 15.752], [-20.899, -6.035, 18.21], [-18.849, -4.205, 18.211], [-16.692, -2.376, 18.2], [-18.309, -6.979, 18.182], [-16.272, -5.108, 18.202], [-14.116, -3.378, 18.202], [-23.572, -5.116, 18.183], [-21.46, -3.344, 18.211], [-19.326, -1.488, 18.183], [-20.404, -4.528, 20.268], [-18.311, -2.715, 20.268], [-22.497, -6.34, 20.268], [-17.787, -5.434, 20.268], [-15.694, -3.622, 20.268], [-19.88, -7.247, 20.268], [-23.02, -3.622, 20.268], [-20.927, -1.809, 20.268], [-25.113, -5.434, 20.268], [-20.927, -6.038, 22.396], [-18.834, -4.226, 22.396], [-16.741, -2.413, 22.396], [-18.311, -6.945, 22.396], [-16.218, -5.132, 22.396], [-14.125, -3.32, 22.396], [-23.543, -5.132, 22.396], [-21.45, -3.32, 22.396], [-19.357, -1.507, 22.396]]}, "run_times": ["search of a film's placings with PET-MAD (99 atoms): 70 s on 16 vCPUs (AMD EPYC).", "r²SCAN+rVV10 relaxation of a slab, 5 runs (36 to 99 atoms): 50 to 308 s each on 16 vCPUs (AMD EPYC)."]}